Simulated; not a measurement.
{"formula": "La0.625Sc0.375VO4", "space_group": "I4_1/amd", "property": "random alloy", "of": {"alloy": "La1-xScxVO4", "x": 0.375}, "method": {"name": "r²SCAN on a special quasirandom cell of 96 atoms, at 0 K and without the entropy of mixing; the gap is HSE06's without spin–orbit coupling, self-consistent on one k-point, plus what a dense mesh adds in the end members, and with degenerate band edges averaged", "program": "The DFT code, and icet 4.0 for the arrangement", "known_error": "In our tests on 35 oxides of early transition metals to which it gave over 4 eV, HSE06's gap was always wider than the measured one, mostly an edge of absorption, by 1.0 eV on average; in 15 alloys, mostly of tetrahedral semiconductors, its bowing was 0.2 eV off on average."}, "notes": ["In our tests two codes' mixing energies differed by up to 1.3 meV per atom, which here would be 0.03 eV in the interaction parameter.", "The distances are means over each shared site's 8 nearest atoms.", "Our list of phases has no other structure of this formula, so none was compared."], "values": {"band_gap_eV": 4.31, "band_gap_with_spin_orbit_eV": 4.31, "gap_type": "direct", "valence_top_at": "Γ", "conduction_bottom_at": "Γ", "bowing_at_this_x_eV": 0.56, "end_members_gaps_in_this_structure_eV": {"LaVO4": 4.58, "ScVO4": 4.16}, "mixing_energy_meV_per_atom": 34.5, "interaction_parameter_eV_per_shared_site": 0.882, "formation_energy_eV_per_atom": -3.197, "density_g_per_cm3": 4.35, "volume_Å3_per_atom": 13.92, "volume_above_vegards_law_percent": 0.7, "mean_nearest_neighbour_distances_Å": {"La–O": 2.49, "Sc–O": 2.32}}, "structure": {"origin_choice": 2, "cell": {"a": 7.225, "c": 6.4}, "sites": [[{"La": 0.625, "Sc": 0.375}, "4a", 0, 0.75, 0.125], ["V", "4b", 0, 0.25, 0.375], ["O", "16h", 0, 0.0676, 0.2057]], "relaxed_in": "r²SCAN", "starting_structure": "one between the relaxed LaVO4 and ScVO4, both begun in the structure of LaVO4, which is a calculated one from the Materials Project"}, "ground_state": {"method": "r²SCAN", "program": "dft", "energy_above_hull_meV_per_atom": 34}, "notes_on_the_results": {"notes": ["The structure is the supercell's average, in LaVO4's symmetry, and the atoms lie up to 0.51 Å from its sites. A learned potential took the relaxation's first steps, and DFT finished it.", "The formation energy is relative to double hcp La, hcp Sc (ferromagnetic in r²SCAN, unlike the real metal; the moments lower it by about 40 meV per atom), bcc V and O₂ molecules.", "The LaVO₄ on the hull lies 10 meV per atom below a measured form, which is in space group P2_1/c (COD 2300278)."]}, "run_times": {"this_property": ["r²SCAN single point, 6 runs (12 atoms): from 4 s (6×6×6 k-mesh) to 8 s (4×4×4 k-mesh) on 4 vCPUs (AMD EPYC), summing to 38 s.", "r²SCAN relaxation, 2 runs (12 atoms, 6 steps): 5 s (45 k-points) and 10 s (4×4×4 k-mesh) on 4 vCPUs (AMD EPYC).", "r²SCAN relaxation (96 atoms, 2×2×2 k-mesh, 7 steps): 91 s on 16 vCPUs (AMD EPYC).", "r²SCAN single point with band energies, 6 runs (12 atoms): from 5 s (45 k-points, bands at 22 k-points) to 9 s (4×4×4 k-mesh, bands at 50 k-points) on 4 vCPUs (AMD EPYC), summing to 38 s.", "r²SCAN single point with band energies (96 atoms, 1 k-point, bands at 2 k-points): 18 s on 16 vCPUs (AMD EPYC).", "The learned potential PET-OMat, first guess at the structure, which DFT may not use (12 atoms): 11 s on 4 vCPUs (AMD EPYC).", "The learned potential PET-MAD, relaxations of the shaken end members, with the choice of their supercell (96 atoms): 47 s on 4 vCPUs (Intel Xeon).", "HSE06 single point with band energies, 4 runs (12 atoms, bands at 2 k-points): from 11 s (3×3×3 k-mesh) to 19 s (2×2×2 k-mesh) on 16 vCPUs (AMD EPYC), summing to 63 s.", "icet and the learned potential PET-MAD, search for a special quasirandom structure, and its relaxation to start DFT from (96 atoms): 1.7 min on 4 vCPUs (Intel Xeon).", "r²SCAN+SOC single point with band energies, 2 runs (12 atoms, 2×2×2 k-mesh, bands at 2 k-points): 7 to 12 s each on 4 vCPUs (AMD EPYC).", "HSE06 single point with unfolded bands (96 atoms, 1 k-point, bands at 2 k-points): 13 min on 16 vCPUs (AMD EPYC).", "Together these used 4.5 vCPU-hours.", "Its runs, timed or not, include those on its pure end members."]}}